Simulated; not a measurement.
{"property": "core-level binding energies and their shifts (XPS)", "molecule": "NMe2Pr", "molecule_name": "N,N-dimethylpropylamine", "structure_from": "One conformer of a single free molecule, which r²SCAN+rVV10 in our DFT code relaxed from the learned potential OrbMol's. Some such vapours are largely dimers, and some of these compounds may never have been made.", "definition": "A binding energy is the energy that takes one electron out of that atom's core shell, with the other electrons relaxed and the nuclei held, as in the main line of an X-ray photoelectron spectrum (XPS). It counts from the vacuum level. A shift is this line less the other, so that a positive one is a higher binding energy. Its initial-state part is the change in the depth of the shell's Kohn–Sham level without a hole, and its final-state part is the rest, which is negative where the hole is better screened. Satellites, multiplets and vibrations are left out.", "method": "Plane-wave PAW DFT in VASP 6.6.1, in r²SCAN, HSE06, RPBE and PBEsol, all on that one structure, with a cutoff of 450 eV, real-space projectors, Gaussian smearing of 0.05 eV and a cube 17 Å wide, with the Coulomb kernel cut off. The PAW files are C, N_GW and H. Each energy is the difference of two self-consistent total energies, with and without the hole (ΔSCF). The hole is spherical and has no spin, and the rest of the core is frozen. The runs have no spin. The electron leaves the molecule. With a hole the bands' fillings are held, with few or no empty bands, so VASP's warnings of too few bands and of their order are expected. The energy is minimised until a step gains under 3 meV, or for at most 40 steps (twice, if those still gain over 30), in PBEsol from the ground state's orbitals, and then in each other functional from the last one's. That aims at the state which grows out of the ground state, though where the hole pulls an empty level down, electrons can drift into it. Charges are Bader's, from critic2, and count the hole's own. They're only a rough guide to a shift, since a hole makes its atom's basin swell, and the border between two atoms of one element moves easily.", "scale": "The calculation gives only differences, so each functional is made to match one measured line of each element, which no shift depends on: C 1s at 290.84 eV in CH4 gas (as given by Wang and Chong, 2025); N 1s at 405.52 eV in NH3 gas (as given by Jana and Herbert, 2023).", "known_errors": "Our lab check was on free molecules. r²SCAN missed 90 measured shifts between two gases or two atoms of one by 0.14 eV on average, or 7% of their mean size (HSE06 by 0.16 eV, RPBE by 0.21 eV and PBEsol by 0.17 eV), and by 0.8 at most, and had the right sign in 86 of the 86 of 0.2 eV or more. That met our own marks. On the molecules by which we chose the PAW files, r²SCAN's shifts differed on average from those of all-electron PySCF, whose whole core relaxes, by 0.05 eV for C (1%; 10 molecules; 0.03 eV in the final-state part alone) and 0.04 eV for N (1%; 8 molecules; 0.02 eV in the final-state part alone). A line also depends on its structure: bonds 0.02 Å shorter moved one molecule's Hf 4f by 0.22 eV.", "lines": [{"line": "C 1s", "atom": "C1", "which_is": "C bonded to 3 H and C", "atoms_like_it_with_itself": 1, "bond_lengths_ang": {"H": [1.09, 1.09, 1.09], "C": [1.52]}, "binding_energy_eV": {"r²SCAN": 290.3, "HSE06": 290.3, "RPBE": 290.27, "PBEsol": 290.33}, "shifts": [{"from": "free CH4's C bonded to 4 H", "eV": {"r²SCAN": -0.54, "HSE06": -0.54, "RPBE": -0.57, "PBEsol": -0.51}, "initial-state_part_in_r²SCAN_eV": 0.05, "final-state_part_in_r²SCAN_eV": -0.59}], "in_r²SCAN": {"bader_charge_without_and_with_the_hole_e": [0.0, -1.09]}}, {"line": "C 1s", "atom": "C2", "which_is": "C bonded to 2 H and 2 C", "atoms_like_it_with_itself": 1, "bond_lengths_ang": {"H": [1.09, 1.09], "C": [1.52, 1.52]}, "binding_energy_eV": {"r²SCAN": 290.46, "HSE06": 290.48, "RPBE": 290.42, "PBEsol": 290.53}, "shifts": [{"from": "free CH4's C bonded to 4 H", "eV": {"r²SCAN": -0.38, "HSE06": -0.36, "RPBE": -0.42, "PBEsol": -0.31}, "initial-state_part_in_r²SCAN_eV": 0.42, "final-state_part_in_r²SCAN_eV": -0.8}], "in_r²SCAN": {"bader_charge_without_and_with_the_hole_e": [0.08, -1.09]}}, {"line": "C 1s", "atom": "C3", "which_is": "C bonded to 2 H, N and C", "atoms_like_it_with_itself": 1, "bond_lengths_ang": {"H": [1.09, 1.11], "N": [1.46], "C": [1.52]}, "binding_energy_eV": {"r²SCAN": 291.04, "HSE06": 291.08, "RPBE": 290.99, "PBEsol": 291.1}, "shifts": [{"from": "free CH4's C bonded to 4 H", "eV": {"r²SCAN": 0.2, "HSE06": 0.24, "RPBE": 0.15, "PBEsol": 0.26}, "initial-state_part_in_r²SCAN_eV": 1.07, "final-state_part_in_r²SCAN_eV": -0.87}], "in_r²SCAN": {"bader_charge_without_and_with_the_hole_e": [0.36, -0.75]}}, {"line": "N 1s", "atom": "N4", "which_is": "N bonded to 3 C", "atoms_like_it_with_itself": 1, "bond_lengths_ang": {"C": [1.45, 1.45, 1.46]}, "binding_energy_eV": {"r²SCAN": 404.51, "HSE06": 404.56, "RPBE": 404.49, "PBEsol": 404.67}, "shifts": [{"from": "free NH3's N bonded to 3 H", "eV": {"r²SCAN": -1.01, "HSE06": -0.96, "RPBE": -1.03, "PBEsol": -0.84}, "initial-state_part_in_r²SCAN_eV": 0.39, "final-state_part_in_r²SCAN_eV": -1.4}], "in_r²SCAN": {"bader_charge_without_and_with_the_hole_e": [-1.12, -1.13]}}, {"line": "C 1s", "atom": "C5", "which_is": "C bonded to 3 H and N", "atoms_like_it_with_itself": 2, "bond_lengths_ang": {"H": [1.09, 1.09, 1.11], "N": [1.45]}, "binding_energy_eV": {"r²SCAN": 291.13, "HSE06": 291.15, "RPBE": 291.07, "PBEsol": 291.14}, "shifts": [{"from": "free CH4's C bonded to 4 H", "eV": {"r²SCAN": 0.29, "HSE06": 0.31, "RPBE": 0.23, "PBEsol": 0.3}, "initial-state_part_in_r²SCAN_eV": 0.92, "final-state_part_in_r²SCAN_eV": -0.63}], "in_r²SCAN": {"bader_charge_without_and_with_the_hole_e": [0.36, -0.74]}}], "agreement_of_the_functionals": {"shifts_whose_sign_they_agree_on": 5, "shifts_whose_sign_they_disagree_on": 0, "their_mean_span": "0.11 eV, or 22% of the shifts' mean size"}, "structure": {"about": "In Å. The atoms with lines are numbered.", "atoms": ["C1 0.00 0.00 0.00", "C2 -0.69 -0.01 -1.36", "C3 -1.92 -0.92 -1.40", "N4 -2.92 -0.61 -0.39", "C5 -3.50 0.70 -0.58", "C -3.95 -1.62 -0.38", "H 0.89 0.63 -0.02", "H 0.30 -1.01 0.29", "H -0.67 0.37 0.78", "H -0.96 1.01 -1.65", "H 0.00 -0.37 -2.13", "H -2.36 -0.88 -2.41", "H -1.60 -1.95 -1.23", "H -4.67 -1.41 0.42", "H -4.50 -1.68 -1.33", "H -3.51 -2.60 -0.18", "H -4.26 0.88 0.19", "H -3.98 0.81 -1.57", "H -2.74 1.48 -0.49"]}, "run_times": ["the ground state of a molecule in VASP, in PBEsol and then RPBE and then r²SCAN and then HSE06 (19 atoms): 296 s on 16 vCPUs (AMD EPYC).", "a core hole of a molecule in VASP, in PBEsol and then RPBE and then r²SCAN and then HSE06, 5 runs (19 atoms): 190 to 341 s each on 16 vCPUs (AMD EPYC)."]}